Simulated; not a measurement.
{"guest": "N", "face": "Cu(110)", "about": "N on the face and between the atoms under it. That bears on whether it gathers at the face of a growing film of Cu, or is buried in it.", "coverage": "1 N atom in the cell, or 1.8 on each nm²", "method": "Plane-wave PAW DFT in VASP 6.6.1, with its usual datasets at 450 eV. rev-vdW-DF2 made the structures, from the proposals of the learned potential PET-MAD. RPBE, BEEF-vdW and r²SCAN+rVV10 are single points on those, with all lengths scaled to each one's own lattice. The face is an ideal one, in a small cell with no other defect, and energies are electronic unless they say otherwise. The slab is Cu54, 10.1 Å thick with its lowest 18 atoms held, in a cell of 0.55 nm² by 23.7 Å. Its k-mesh is 3×3 for structures and 7×7 for energies, which are extrapolated from a Gaussian smearing of 0.2 eV, and have a dipole correction. The slab's runs have no spin, and each state was tested for a magnet from one start in rev-vdW-DF2. Against rev-vdW-DF2's, lengths are +2.0% in RPBE, +1.6% in BEEF-vdW, -1.0% in r²SCAN+rVV10. A depth is measured from the surface that a ball of radius 4 Å traces as it rolls over the film's nuclei. An atom is on the face where that is negative, shallow down to 2.15 Å, and deep from there to 4.3 Å.", "search": "PET-MAD relaxed 119 starts of the atom, on the face and under it, and found 8 minima that leave the other atoms on their sites. DFT relaxed the lowest few of each zone. A zone's state is the lowest that ended there. Any structure in which whole planes of the film had slid was set aside, even if lower, since these values are for the unfaulted film. PET-MAD then tried 21 bands between near minima, and 48 pushes of the atom. A top is the highest saddle that DFT converged on the lowest route that was found between two states, and was followed down on both sides. A route may begin at any site on the face whose depth is less than −0.8 Å, since moves along the face are taken to be easier. A lower state or route may exist, and a hop this near the face needn't have the bulk's barrier. Last, as a test, each buried state with a film atom over 0.6 Å off its clean site was shaken at random, by about 0.08 Å an atom, and relaxed again. One such shake can miss an unstable state.", "known_errors": ["Our check against measurements, mostly quoted ones, had only lone atoms in pure metals, with no halogen and only two on a lattice site. It added the interstitials' zero-point energies. For the deepest H's energy against the enthalpy of solution in the bulk, in 14 cases (H), rev-vdW-DF2 was off by a mean 0.11 eV (24% of their mean size), and by 21% in the changes between them, which met our mark. The first figure is 42% in RPBE, 52% in BEEF-vdW and 23% in r²SCAN+rVV10. For the face's state against the deepest, beside the enthalpy of segregation, in 15 cases (C, S, Si and H), rev-vdW-DF2 was off by a mean 0.29 eV (23% of their mean size), and by 56% in the changes between them, which missed our mark. The first figure is 25% in RPBE, 25% in BEEF-vdW and 30% in r²SCAN+rVV10. Those on a lattice site were off by 0.70 eV (50%) and 0.75 eV (79%), against measurements that we had marked beforehand as weak.", "For the barriers against measured ones, most of which are of diffusion in the bulk and were set beside the inner hop's, in 15 cases (C, H, N and O), rev-vdW-DF2 was off by a mean 0.24 eV (18% of their mean size), and by 34% in the changes between them, which missed our mark. The first figure is 17% in RPBE, 19% in BEEF-vdW and 19% in r²SCAN+rVV10.", "In random samples, the differences between a case's states and tops moved by a mean 0.01 eV (1% of their mean size) and at most 0.10 eV, in 174 cases, with two more k-points each way in rev-vdW-DF2. Lone atoms' formation energies then moved by a mean 0.01 eV (1% of their mean size) and at most 0.14 eV, in 171 cases. The Bader charges' grid wasn't tested.", "Our DFT code, a second code with its own datasets, differed on the energies between states and tops by a mean 0.02 eV (1% of their mean size) and at most 0.14 eV, in 122 cases, and in r²SCAN+rVV10 by a mean 0.02 eV (1% of their mean size) and at most 0.15 eV, in 122 cases. It didn't repeat the formation energies.", "On lattice sites, a larger slab moved those differences in rev-vdW-DF2 by a mean 0.11 eV (13% of their mean size) and at most 0.53 eV, in 18 cases, and the formation energies by a mean 0.09 eV (5% of their mean size) and at most 0.59 eV, in 20 cases.", "Between the atoms, a larger slab moved those differences in rev-vdW-DF2 by a mean 0.08 eV (4% of their mean size) and at most 0.37 eV, in 9 cases, and the formation energies by a mean 0.05 eV (4% of their mean size) and at most 0.20 eV, in 9 cases.", "With three times the starts, on the same potential, 1 of 119 states and 1 of 15 tops were new or over 0.05 eV lower."], "states": {"on the face": {"formation_energy_eV": {"from": "NH3 less 3/2 H2, in the gas", "rev-vdW-DF2": 1.78, "RPBE": 2.23, "BEEF-vdW": 2.04, "r²SCAN+rVV10": 1.76, "range": "0.47 eV, 24% of their mean size", "signs": "agree"}, "in_rev-vdW-DF2": {"depth_Å": -0.88, "height_over_the_clean_face's_outermost_atoms_Å": 0.54, "nearest_neighbours_Å": {"Cu": [1.97, 2.01, 2.01, 2.02, 2.02]}, "bader_charge_e": -1.04, "largest_move_of_a_film_atom_Å": 0.33, "strain_energy_of_the_film_without_its_guests_on_the_structures_mesh_eV": 0.46, "wavenumbers_cm-1": "323 356 406", "it_and_its_neighbours_Å": "N 0.00 0.00 0.54; Cu 0.00 0.00 -1.43; Cu -1.85 0.69 0.16; Cu 1.85 -0.69 0.16; Cu 1.02 1.70 0.15; Cu -1.02 -1.70 0.15"}}, "shallow": {"formation_energy_eV": {"from": "NH3 less 3/2 H2, in the gas", "rev-vdW-DF2": 2.38, "RPBE": 2.81, "BEEF-vdW": 2.58, "r²SCAN+rVV10": 2.5, "range": "0.43 eV, 17% of their mean size", "signs": "agree"}, "energy_over_that_on_the_face_eV": {"rev-vdW-DF2": 0.61, "RPBE": 0.58, "BEEF-vdW": 0.54, "r²SCAN+rVV10": 0.75, "range": "0.21 eV, 34% of their mean size", "signs": "agree"}, "in_rev-vdW-DF2": {"depth_Å": 0.06, "height_over_the_clean_face's_outermost_atoms_Å": -0.38, "nearest_neighbours_Å": {"Cu": [1.87, 1.9, 1.95, 2.09, 2.14]}, "bader_charge_e": -1.02, "largest_move_of_a_film_atom_Å": 1.23, "strain_energy_of_the_film_without_its_guests_on_the_structures_mesh_eV": 0.78, "wavenumbers_cm-1": "238 358 554", "it_and_its_neighbours_Å": "N 0.00 0.00 -0.38; Cu 1.39 -0.72 0.65; Cu -0.55 1.77 0.04; Cu -1.82 -0.16 -1.07; Cu 1.60 1.07 -1.18; Cu 0.33 -0.75 -2.35"}}, "deep": {"formation_energy_eV": {"from": "NH3 less 3/2 H2, in the gas", "rev-vdW-DF2": 2.77, "RPBE": 3.19, "BEEF-vdW": 2.97, "r²SCAN+rVV10": 2.94, "range": "0.42 eV, 14% of their mean size", "signs": "agree"}, "energy_over_that_on_the_face_eV": {"rev-vdW-DF2": 1.0, "RPBE": 0.95, "BEEF-vdW": 0.93, "r²SCAN+rVV10": 1.18, "range": "0.25 eV, 25% of their mean size", "signs": "agree"}, "in_rev-vdW-DF2": {"depth_Å": 3.38, "height_over_the_clean_face's_outermost_atoms_Å": -3.68, "nearest_neighbours_Å": {"Cu": [1.92, 1.92, 1.93, 1.93, 1.94, 1.94]}, "bader_charge_e": -1.11, "largest_move_of_a_film_atom_Å": 0.18, "strain_energy_of_the_film_without_its_guests_on_the_structures_mesh_eV": 0.45, "wavenumbers_cm-1": "489 504 507", "it_and_its_neighbours_Å": "N 0.00 0.00 -3.68; Cu -0.46 1.28 -2.31; Cu 0.46 -1.28 -2.31; Cu 1.82 0.65 -3.68; Cu -1.82 -0.65 -3.68; Cu -0.45 1.27 -5.07; Cu 0.46 -1.27 -5.07"}}}, "barriers": {"rates": "By transition-state theory for one atom, at kT/h over the highest in free energy of the top and the two states, with no tunnelling or count of equivalent paths. Only that atom vibrates, harmonically and as in rev-vdW-DF2, with modes under 50 cm⁻¹ raised to that. At a top it has the two modes across its own motion.", "°C": [200, 300, 400], "from the face to the shallow state": {"route": "PET-MAD's route has 1 saddle. DFT tried the tops of 2 routes.", "inward": {"barrier_eV": {"rev-vdW-DF2": 0.64, "RPBE": 0.63, "BEEF-vdW": 0.59, "r²SCAN+rVV10": 0.77, "range": "0.18 eV, 27% of their mean size"}, "rev-vdW-DF2_zero_point_change_to_the_top_eV": -0.01, "rev-vdW-DF2_prefactor_at_300_°C_per_s": "6.5e+12", "log10_rate_constant_per_s": {"rev-vdW-DF2": [6.1, 7.3, 8.1], "RPBE": [6.2, 7.4, 8.2], "BEEF-vdW": [6.7, 7.8, 8.5], "r²SCAN+rVV10": [4.8, 6.2, 7.2], "range": [1.9, 1.6, 1.3]}}, "outward": {"barrier_eV": {"rev-vdW-DF2": 0.04, "RPBE": 0.05, "BEEF-vdW": 0.05, "r²SCAN+rVV10": 0.02, "range": "0.03 eV, of values near zero"}, "rev-vdW-DF2_zero_point_change_to_the_top_eV": -0.02, "rev-vdW-DF2_prefactor_at_300_°C_per_s": "6.2e+12", "log10_rate_constant_per_s": {"rev-vdW-DF2": [12.6, 12.6, 12.7], "RPBE": [12.4, 12.5, 12.6], "BEEF-vdW": [12.4, 12.5, 12.6], "r²SCAN+rVV10": [12.7, 12.8, 12.8], "range": [0.3, 0.3, 0.2]}}, "top_in_rev-vdW-DF2": {"depth_Å": -0.01, "height_over_the_clean_face's_outermost_atoms_Å": -0.38, "nearest_neighbours_Å": {"Cu": [1.86, 1.92, 1.94, 2.1]}, "bader_charge_e": -1.02, "largest_move_of_a_film_atom_Å": 1.18, "strain_energy_of_the_film_without_its_guests_on_the_structures_mesh_eV": 0.76, "wavenumbers_cm-1": "282 571", "it_and_its_neighbours_Å": "N 0.00 0.00 -0.38; Cu 1.50 -0.50 0.61; Cu -1.77 0.10 -1.11; Cu -0.36 1.87 0.01; Cu 0.47 -0.48 -2.36"}, "minima_on_its_two_sides_in_rev-vdW-DF2": {"outer": {"is": "on the face", "depth_Å": -0.25, "eV_against_the_top_on_the_structures_mesh": -0.07}, "inner": {"is": "shallow", "depth_Å": 0.06, "eV_against_the_top_on_the_structures_mesh": -0.03}}}, "from the shallow state to the deep state": {"route": "PET-MAD's route has 3 saddles, of which DFT tried the highest 2.", "inward": {"barrier_eV": {"rev-vdW-DF2": 1.08, "RPBE": 1.05, "BEEF-vdW": 1.03, "r²SCAN+rVV10": 1.19, "range": "0.16 eV, 15% of their mean size"}, "rev-vdW-DF2_zero_point_change_to_the_top_eV": -0.01, "rev-vdW-DF2_prefactor_at_300_°C_per_s": "5.8e+12", "log10_rate_constant_per_s": {"rev-vdW-DF2": [1.4, 3.4, 4.8], "RPBE": [1.7, 3.6, 5.0], "BEEF-vdW": [1.9, 3.8, 5.1], "r²SCAN+rVV10": [0.2, 2.4, 4.0], "range": [1.7, 1.4, 1.1]}}, "outward": {"barrier_eV": {"rev-vdW-DF2": 0.68, "RPBE": 0.68, "BEEF-vdW": 0.64, "r²SCAN+rVV10": 0.75, "range": "0.11 eV, 16% of their mean size"}, "rev-vdW-DF2_zero_point_change_to_the_top_eV": -0.03, "rev-vdW-DF2_prefactor_at_300_°C_per_s": "1.1e+13", "log10_rate_constant_per_s": {"rev-vdW-DF2": [6.0, 7.3, 8.2], "RPBE": [6.1, 7.4, 8.2], "BEEF-vdW": [6.5, 7.7, 8.5], "r²SCAN+rVV10": [5.3, 6.7, 7.7], "range": [1.2, 1.0, 0.8]}}, "top_in_rev-vdW-DF2": {"depth_Å": 2.77, "height_over_the_clean_face's_outermost_atoms_Å": -3.02, "nearest_neighbours_Å": {"Cu": [1.85, 1.86, 2.01, 2.06, 2.08, 2.29]}, "bader_charge_e": -1.05, "largest_move_of_a_film_atom_Å": 0.82, "strain_energy_of_the_film_without_its_guests_on_the_structures_mesh_eV": 1.24, "wavenumbers_cm-1": "285 666", "it_and_its_neighbours_Å": "N 0.00 0.00 -3.02; Cu -1.59 0.11 -2.08; Cu 1.55 -0.64 -3.82; Cu 0.39 1.86 -3.66; Cu 1.04 -0.35 -1.28; Cu -0.88 0.02 -4.90; Cu -0.23 -2.20 -2.45"}, "minima_on_its_two_sides_in_rev-vdW-DF2": {"outer": {"is": "shallow", "depth_Å": 1.9, "eV_against_the_top_on_the_structures_mesh": -0.81}, "inner": {"is": "deep", "depth_Å": 3.39, "eV_against_the_top_on_the_structures_mesh": -0.68}}}}, "doubts": ["Some of these results are doubtful; see the notes after them."], "notes_on_the_results": {"doubts": ["The shallow state has one of the film's atoms 1.2 Å off its site, so its energy includes that rearrangement.", "The top before the deep state has a whole plane of the film shifted sideways by 0.3 Å, so its energy may depend on the slab's size."]}, "run_times": ["rev-vdW-DF2 single points on a crystal at several volumes in VASP (1 atoms): 406 s on 16 vCPUs (AMD EPYC).", "RPBE single points on a crystal at several volumes in VASP (1 atoms): 24 s on 16 vCPUs (AMD EPYC).", "BEEF-vdW single points on a crystal at several volumes in VASP (1 atoms): 333 s on 16 vCPUs (AMD EPYC).", "r²SCAN+rVV10 single points on a crystal at several volumes in VASP (1 atoms): 81 s on 16 vCPUs (AMD EPYC).", "a search with the learned potential PET-MAD, 9 runs (54 to 55 atoms): 2 to 782 s each on 16 vCPUs (AMD EPYC, Intel Xeon).", "rev-vdW-DF2 relaxation of a slab in VASP, with the learned potential PET-MAD choosing the steps, 10 runs (54 to 55 atoms): 390 to 1,403 s each on 16 vCPUs (AMD EPYC, Intel Xeon).", "rev-vdW-DF2 single point on a slab in VASP, with Bader's charges by critic2, 8 runs (54 to 55 atoms): 1,109 to 1,851 s each on 16 vCPUs (AMD EPYC, Intel Xeon).", "RPBE, BEEF-vdW and r²SCAN+rVV10 single points on a slab in VASP, 8 runs (54 to 55 atoms): 3,416 to 11,876 s each on 16 vCPUs (AMD EPYC, Intel Xeon).", "rev-vdW-DF2 test for spin in VASP (54 atoms): 1,312 s on 16 vCPUs (AMD EPYC).", "rev-vdW-DF2 test for spin, force constants of a guest, and single point without it in VASP, 7 runs (55 atoms): 1,435 to 2,748 s each on 16 vCPUs (AMD EPYC, Intel Xeon).", "rev-vdW-DF2 search for a saddle in VASP, with the learned potential PET-MAD choosing the steps, 7 runs (55 atoms): 678 to 1,938 s each on 16 vCPUs (AMD EPYC, Intel Xeon).", "rev-vdW-DF2 relaxations from a saddle's two sides in VASP, with the learned potential PET-MAD choosing the steps, 3 runs (55 atoms): 1,690 to 2,359 s each on 16 vCPUs (AMD EPYC, Intel Xeon).", "rev-vdW-DF2 relaxation of a molecule, and its single points in four functionals, in VASP, 2 runs (2 to 4 atoms): 132 to 197 s each on 16 vCPUs (AMD EPYC, Intel Xeon)."]}